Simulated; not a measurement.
{"material": "OsO₂ on GaN(0001)", "family": "contacts to nitride semiconductors", "design": {"semiconductor": "GaN", "face": "(0001)", "contact": "OsO2"}, "name": "OsO₂ on GaN(0001)", "semiconductor": "GaN", "semiconductor_face": "(0001)", "contact": "OsO2", "contact_structure": "relaxed from COD 9007542", "contact_space_group": "P4_2/mnm", "spin": "none, so any magnetic order is left out", "terminating_element": null, "segregated_element": null, "method": "Periodic cells of alternating semiconductor and contact, each with two interfaces and its own orientation of the contact, which takes the strain. The learned potential PET-MAD chose each cell's endings and arrangement. Our DFT code then relaxed all but the semiconductor's middle in r²SCAN (PAW, 480 eV). A barrier joins r²SCAN's Fermi level to the bulk's HSE06 band edges through the electrostatic potential in that middle, with spin–orbit coupling in the valence edge. It is the named face's, and the interface energy is the mean of that face's and the opposite one's. The interface energy is against the bulk semiconductor and the strained contact, whose strain energy is the learned potential's, at the chemical potentials given, which are in the middle of any range that is left free, and against the pure element for any added atoms. That with no reservoir has each cell at the potentials that favour it least, of those that the two crystals allow. A relaxation has settled once its forces are under 0.12 eV/Å and the next step promises under 0.03 eV, or once they are under 0.35 eV/Å and two steps have gained under 0.03 eV.", "check_against_measurements": {"summary": "This method failed its comparison with measurements on such contacts. Against published electron barriers of 13 contacts on GaN and AlN, it was 1.16 eV off (root mean square), though studies of n-type and p-type layers differ by more than that among themselves. Within one study, the difference between two contacts was 1.00 eV off, which is worse than the 0.42 eV of predicting none. AlGaN₂, BN, most compounds and interface energies are unchecked. That comparison came before the search was made to favour stoichiometric faces, and a rerun of most of its cases was still worse than predicting none. The calculated gaps of GaN and AlN are 3.15 and 5.61 eV, against a measured 3.43 (Liu et al., MRS Proceedings) and 6.02 (Physical Review B 82, 075208, 2010). So these values are this method's, and aren't known to be a real contact's.", "properties": {}}, "notes": ["on this polar face the barrier is rough, as the potential's slope in the semiconductor's middle is followed in a straight line to the face", "every interface is clean and at 0 K; the search lets the outer 3 to 4 Å of each crystal mix, which for a reactive metal can take up most or all of the contact, as that may be only 11 Å thick", "the search is short and can miss the lowest arrangement, and the barriers have no image lowering or band bending", "the k-mesh is shifted to leave out the zone's centre, so states at a band's very edge aren't sampled; a negative barrier means that the Fermi level lies in the band, and its size is rough", "VASP supplied the band edges' small steps from the k-mesh to the true extrema, and the spin–orbit shift", "in choosing the cells, any more or less N than a stoichiometric face has was priced at whichever end of the semiconductor's range of chemical potentials favours it least", "the search could add or remove outer atoms, so the element that meets the contact needn't be the one that usually ends this face"], "caution": "Some of these results are doubtful; see the notes after them.", "electron_barrier_eV": 1.72, "hole_barrier_eV": 1.43, "hse06_band_gap_eV": 3.15, "interface_energy_J_per_m2": -1.48, "interface_energy_with_no_reservoir_J_per_m2": 0.29, "values_are": "means over the cells", "cells_without_a_result": 0, "barrier_standard_error_eV": 0.27, "barrier_standard_error_is": "from the 0.27 eV by which such a contact's cells usually scatter", "chemical_potentials_against_the_elements_eV": {"Ga": -0.65, "N": -0.65, "Os": -1.57, "O": -0.79}, "cells": [{"contact_face": "(101)", "contact_strains_percent": [0.6, -4.8], "area_angstrom2": 70.4, "formula": "Ga78N71O62Os24", "electron_barrier_eV": 1.72, "hole_barrier_eV": 1.43, "interface_energy_J_per_m2": -1.48, "rough_electron_barrier_at_the_opposite_face_eV": 0.54, "k_mesh": [6, 2, 1], "largest_force_eV_per_angstrom": 0.089, "relaxation_settled": true, "thickest_mixed_layer_angstrom": 1.1, "contact_atoms": 86, "contact_atoms_over_3.6_angstrom_from_the_semiconductors": 44, "structure_from_the_learned_potential": {"lattice_angstrom": [[0.0, 5.523, 0.0], [-12.754, 0.0, 0.0], [-2.534, 2.386, 36.897]], "species": ["O", "O", "O", "O", "O", "O", "Os", "Os", "Os", "Os", "Os", "Os", "O", "O", "O", "O", "O", "O", "O", "O", "O", "O", "O", "O", "Ga", "Ga", "Ga", "Ga", "Ga", "Ga", "O", "N", "N", "N", "N", "N", "N", "N", "N", "Ga", "Ga", "Ga", "Ga", "Ga", "Ga", "Ga", "Ga", "N", "N", "N", "N", "N", "N", "N", "N", "Ga", "Ga", "Ga", "Ga", "Ga", "Ga", "Ga", "Ga", "N", "N", "N", "N", "N", "N", "N", "N", "Ga", "Ga", "Ga", "Ga", "Ga", "Ga", "Ga", "Ga", "N", "N", "N", "N", "N", "N", "N", "N", "Ga", "Ga", "Ga", "Ga", "Ga", "Ga", "Ga", "Ga", "N", "N", "N", "N", "N", "N", "N", "N", "Ga", "Ga", "Ga", "Ga", "Ga", "Ga", "Ga", "Ga", "N", "N", "N", "N", "N", "N", "N", "N", "Ga", "Ga", "Ga", "Ga", "Ga", "Ga", "Ga", "Ga", "N", "N", "N", "N", "N", "N", "N", "N", "Ga", "Ga", "Ga", "Ga", "Ga", "Ga", "Ga", "Ga", "N", "N", "N", "N", "N", "N", "N", "N", "Ga", "Ga", "Ga", "Ga", "Ga", "Ga", "Ga", "Ga", "O", "N", "N", "N", "N", "N", "N", "N", "Ga", "Ga", "Ga", "Ga", "Ga", "Ga", "Ga", "Ga", "O", "O", "O", "O", "O", "O", "O", "O", "O", "O", "O", "O", "Os", "Os", "Os", "Os", "Os", "Os", "O", "O", "O", "O", "O", "O", "O", "O", "O", "O", "O", "O", "Os", "Os", "Os", "Os", "Os", "Os", "O", "O", "O", "O", "O", "O", "O", "O", "O", "O", "O", "O", "Os", "Os", "Os", "Os", "Os", "Os", "O", "O", "O", "O", "O", "O"], "cartesian_positions_angstrom": [[-0.429, 2.335, -16.024], [-0.799, 5.093, -16.018], [-9.344, 5.07, -15.975], [-4.7, 2.326, -15.978], [-5.055, 5.121, -15.98], [-8.927, 2.323, -15.938], [-1.68, 1.132, -15.189], [-12.315, 3.878, -15.161], [-3.803, 3.905, -15.159], [-10.201, 1.113, -15.118], [-8.064, 3.896, -15.075], [-5.961, 1.142, -15.065], [-7.174, 5.424, -14.439], [-2.863, 5.418, -14.32], [-2.602, 2.651, -14.306], [-11.155, 2.616, -14.276], [-11.417, 5.402, -14.23], [-6.823, 2.688, -14.141], [-9.061, 4.04, -13.29], [-4.99, 1.351, -13.31], [-0.406, 3.98, -13.318], [-0.912, 1.238, -13.31], [-4.543, 4.059, -13.295], [-9.356, 1.306, -13.271], [-3.821, 0.107, -12.686], [-1.624, 2.807, -12.692], [-12.5, 0.028, -12.668], [-10.228, 2.805, -12.615], [-5.729, 2.907, -12.525], [-8.529, -0.014, -12.343], [-6.702, 5.262, -11.908], [-11.033, 2.78, -10.853], [-3.262, 0.051, -10.847], [-1.648, 2.819, -10.798], [-12.649, 0.04, -10.774], [-4.932, 2.773, -10.711], [-9.425, 5.492, -10.613], [-7.948, 2.722, -10.641], [-6.447, 5.459, -10.469], [-12.693, 1.913, -10.179], [-1.598, 4.686, -10.179], [-3.276, 1.891, -10.141], [-11.055, 4.608, -10.096], [-9.474, 1.804, -9.991], [-4.793, 4.571, -10.009], [-6.453, 1.824, -9.935], [-7.979, 4.436, -9.832], [-1.596, 4.644, -8.226], [-12.745, 1.878, -8.223], [-3.194, 1.86, -8.191], [-11.154, 4.6, -8.151], [-9.578, 1.826, -8.058], [-4.764, 4.601, -8.088], [-6.37, 1.812, -8.01], [-7.972, 4.567, -7.937], [-1.592, 2.791, -7.542], [-12.749, 0.027, -7.532], [-11.167, 2.771, -7.468], [-3.173, 0.026, -7.486], [-4.772, 2.755, -7.44], [-9.582, 5.513, -7.414], [-7.977, 2.717, -7.369], [-6.363, 5.501, -7.385], [-9.58, -0.004, -5.481], [-11.172, 2.766, -5.524], [-6.364, -0.01, -5.462], [-7.974, 2.743, -5.449], [-3.175, 0.01, -5.539], [-4.768, 2.762, -5.503], [-0.004, 0.012, -5.568], [-1.591, 2.773, -5.575], [-11.176, 4.605, -4.867], [-0.009, 1.845, -4.881], [-7.975, 4.598, -4.852], [-9.582, 1.838, -4.852], [-4.762, 4.603, -4.858], [-6.364, 1.837, -4.848], [-1.586, 4.607, -4.884], [-3.172, 1.848, -4.872], [-11.16, 4.602, -2.917], [0.0, 1.841, -2.917], [-7.971, 4.602, -2.917], [-9.565, 1.841, -2.917], [-4.783, 4.602, -2.917], [-6.377, 1.841, -2.917], [-1.594, 4.602, -2.917], [-3.188, 1.841, -2.917], [-9.565, 0.0, -2.277], [-11.16, 2.761, -2.277], [-6.377, 0.0, -2.277], [-7.971, 2.761, -2.277], [-3.188, 0.0, -2.277], [-4.783, 2.761, -2.277], [0.0, 0.0, -2.277], [-1.594, 2.761, -2.277], [-9.565, 0.0, -0.32], [-11.16, 2.761, -0.32], [-6.377, 0.0, -0.32], [-7.971, 2.761, -0.32], [-3.188, 0.0, -0.32], [-4.783, 2.761, -0.32], [0.0, 0.0, -0.32], [-1.594, 2.761, -0.32], [-11.16, 4.602, 0.32], [0.0, 1.841, 0.32], [-7.971, 4.602, 0.32], [-9.565, 1.841, 0.32], [-4.783, 4.602, 0.32], [-6.377, 1.841, 0.32], [-1.594, 4.602, 0.32], [-3.188, 1.841, 0.32], [-11.16, 4.602, 2.277], [0.0, 1.841, 2.277], [-7.971, 4.602, 2.277], [-9.565, 1.841, 2.277], [-4.783, 4.602, 2.277], [-6.377, 1.841, 2.277], [-1.594, 4.602, 2.277], [-3.188, 1.841, 2.277], [-9.565, 0.0, 2.917], [-11.16, 2.761, 2.917], [-6.377, 0.0, 2.917], [-7.971, 2.761, 2.917], [-3.188, 0.0, 2.917], [-4.783, 2.761, 2.917], [0.0, 0.0, 2.917], [-1.594, 2.761, 2.917], [-9.573, 0.005, 4.874], [-11.162, 2.764, 4.864], [-6.374, -0.009, 4.87], [-7.974, 2.753, 4.868], [-3.186, -0.009, 4.867], [-4.78, 2.758, 4.872], [-0.005, 0.006, 4.873], [-1.591, 2.768, 4.88], [-11.169, 4.6, 5.509], [0.008, 1.845, 5.515], [-7.978, 4.596, 5.492], [-9.576, 1.85, 5.517], [-4.776, 4.599, 5.514], [-6.377, 1.834, 5.498], [-1.591, 4.613, 5.527], [-3.184, 1.828, 5.492], [-7.991, 4.582, 7.436], [-11.18, 4.601, 7.451], [-3.174, 1.807, 7.439], [-6.366, 1.82, 7.449], [-12.746, 1.86, 7.471], [-9.588, 1.866, 7.477], [-4.772, 4.594, 7.475], [-1.586, 4.622, 7.498], [-1.605, 2.763, 8.031], [-9.59, 0.005, 8.056], [-4.751, 2.733, 8.064], [-6.404, 5.491, 8.068], [-7.957, 2.742, 8.084], [-12.727, 0.033, 8.15], [-11.184, 2.792, 8.169], [-3.184, 5.517, 8.158], [-1.682, 2.733, 9.919], [-9.591, 0.045, 9.966], [-4.699, 2.716, 9.99], [-6.457, 5.451, 10.016], [-7.9, 2.711, 10.051], [-12.657, 0.129, 10.071], [-11.203, 2.842, 10.171], [-3.217, 5.508, 10.16], [-6.28, 1.78, 10.614], [-4.853, 4.559, 10.618], [-8.09, 4.565, 10.643], [-9.558, 1.892, 10.649], [-11.106, 4.697, 10.814], [-3.176, 1.851, 10.856], [-0.092, 2.017, 10.916], [-1.496, 4.911, 10.861], [-1.407, 1.027, 11.968], [-0.807, 3.651, 12.031], [-9.252, 3.911, 12.08], [-5.449, 1.149, 12.208], [-5.314, 3.905, 12.309], [-9.473, 1.145, 12.359], [-3.272, 2.356, 12.865], [-11.495, 5.067, 12.865], [-11.84, 2.258, 13.021], [-7.339, 5.172, 13.189], [-3.047, 5.095, 13.212], [-7.492, 2.402, 13.24], [-12.689, 3.82, 13.751], [-4.22, 3.824, 13.777], [-10.607, 1.062, 13.772], [-8.47, 3.848, 13.818], [-2.126, 1.072, 13.798], [-6.362, 1.081, 13.825], [-0.81, 5.382, 14.64], [-1.221, 2.62, 14.651], [-9.742, 2.606, 14.68], [-5.139, 5.341, 14.709], [-9.423, 5.336, 14.74], [-5.39, 2.578, 14.739], [-7.643, 3.958, 15.657], [-11.857, 3.978, 15.573], [-3.356, 3.956, 15.614], [-7.211, 1.192, 15.655], [-11.471, 1.222, 15.583], [-2.947, 1.204, 15.616], [-8.505, 0.013, 16.511], [-12.72, 0.011, 16.45], [-4.22, 0.006, 16.471], [-10.614, 2.786, 16.474], [-2.078, 2.769, 16.462], [-6.346, 2.771, 16.497], [-9.361, 1.585, 17.351], [-0.814, 1.578, 17.317], [-5.077, 1.575, 17.322], [-9.758, 4.342, 17.356], [-1.216, 4.33, 17.31], [-5.492, 4.345, 17.334], [-7.641, 0.206, 18.286], [-11.867, 0.192, 18.256], [-3.35, 0.189, 18.244], [-7.221, 2.959, 18.266], [-11.459, 2.968, 18.27], [-2.932, 2.947, 18.246], [-8.493, 1.784, 19.149], [-12.719, 1.762, 19.117], [-4.214, 1.76, 19.097], [-10.607, 4.538, 19.149], [-2.077, 4.52, 19.1], [-6.362, 4.529, 19.117], [-9.335, 3.361, 20.009], [-0.821, 3.333, 19.982], [-5.072, 3.342, 19.936], [-9.742, 0.582, 20.033], [-1.229, 0.569, 19.962], [-5.494, 0.583, 19.953]]}, "structure_relaxed_in_r2scan": {"lattice_angstrom": [[0.0, 5.523, 0.0], [-12.754, 0.0, 0.0], [-2.529, 2.497, 36.917]], "species": ["O", "O", "O", "O", "O", "O", "Os", "Os", "Os", "Os", "Os", "Os", "O", "O", "O", "O", "O", "O", "O", "O", "O", "O", "O", "O", "Ga", "Ga", "Ga", "Ga", "Ga", "Ga", "O", "N", "N", "N", "N", "N", "N", "N", "N", "Ga", "Ga", "Ga", "Ga", "Ga", "Ga", "Ga", "Ga", "N", "N", "N", "N", "N", "N", "N", "N", "Ga", "Ga", "Ga", "Ga", "Ga", "Ga", "Ga", "Ga", "N", "N", "N", "N", "N", "N", "N", "N", "Ga", "Ga", "Ga", "Ga", "Ga", "Ga", "Ga", "Ga", "N", "N", "N", "N", "N", "N", "N", "N", "Ga", "Ga", "Ga", "Ga", "Ga", "Ga", "Ga", "Ga", "N", "N", "N", "N", "N", "N", "N", "N", "Ga", "Ga", "Ga", "Ga", "Ga", "Ga", "Ga", "Ga", "N", "N", "N", "N", "N", "N", "N", "N", "Ga", "Ga", "Ga", "Ga", "Ga", "Ga", "Ga", "Ga", "N", "N", "N", "N", "N", "N", "N", "N", "Ga", "Ga", "Ga", "Ga", "Ga", "Ga", "Ga", "Ga", "N", "N", "N", "N", "N", "N", "N", "N", "Ga", "Ga", "Ga", "Ga", "Ga", "Ga", "Ga", "Ga", "O", "N", "N", "N", "N", "N", "N", "N", "Ga", "Ga", "Ga", "Ga", "Ga", "Ga", "Ga", "Ga", "O", "O", "O", "O", "O", "O", "O", "O", "O", "O", "O", "O", "Os", "Os", "Os", "Os", "Os", "Os", "O", "O", "O", "O", "O", "O", "O", "O", "O", "O", "O", "O", "Os", "Os", "Os", "Os", "Os", "Os", "O", "O", "O", "O", "O", "O", "O", "O", "O", "O", "O", "O", "Os", "Os", "Os", "Os", "Os", "Os", "O", "O", "O", "O", "O", "O"], "cartesian_positions_angstrom": [[-0.455, 2.319, -16.028], [-0.807, 5.076, -16.022], [-9.354, 5.045, -15.968], [-4.734, 2.298, -15.985], [-5.076, 5.098, -15.962], [-8.964, 2.306, -15.935], [-1.689, 1.117, -15.192], [-12.343, 3.863, -15.163], [-3.825, 3.888, -15.157], [-10.211, 1.093, -15.124], [-8.091, 3.874, -15.076], [-5.97, 1.13, -15.037], [-7.21, 5.43, -14.413], [-2.874, 5.4, -14.331], [-2.623, 2.635, -14.321], [-11.179, 2.6, -14.282], [-11.435, 5.39, -14.248], [-6.835, 2.681, -14.144], [-9.058, 4.025, -13.264], [-5.022, 1.338, -13.277], [-0.408, 3.97, -13.296], [-0.95, 1.226, -13.292], [-4.524, 4.046, -13.273], [-9.402, 1.293, -13.259], [-3.808, 0.11, -12.691], [-1.651, 2.81, -12.701], [-12.507, 0.034, -12.681], [-10.265, 2.809, -12.631], [-5.74, 2.922, -12.529], [-8.516, -0.008, -12.37], [-6.698, 5.235, -11.892], [-11.035, 2.779, -10.832], [-3.258, 0.051, -10.83], [-1.646, 2.82, -10.787], [-12.653, 0.044, -10.768], [-4.929, 2.776, -10.698], [-9.421, 5.49, -10.618], [-7.945, 2.717, -10.605], [-6.438, 5.457, -10.456], [-12.699, 1.914, -10.189], [-1.594, 4.687, -10.187], [-3.275, 1.894, -10.147], [-11.055, 4.612, -10.108], [-9.479, 1.8, -10.002], [-4.785, 4.572, -10.011], [-6.443, 1.822, -9.932], [-7.981, 4.442, -9.838], [-1.594, 4.645, -8.219], [-12.746, 1.879, -8.217], [-3.194, 1.861, -8.18], [-11.152, 4.604, -8.148], [-9.578, 1.826, -8.052], [-4.763, 4.603, -8.078], [-6.369, 1.814, -7.997], [-7.973, 4.57, -7.931], [-1.591, 2.792, -7.547], [-12.748, 0.028, -7.538], [-11.168, 2.772, -7.475], [-3.17, 0.027, -7.49], [-4.769, 2.756, -7.44], [-9.583, 5.513, -7.416], [-7.979, 2.718, -7.376], [-6.362, 5.5, -7.386], [-9.579, -0.004, -5.478], [-11.171, 2.767, -5.523], [-6.364, -0.012, -5.459], [-7.974, 2.742, -5.45], [-3.174, 0.011, -5.536], [-4.768, 2.762, -5.498], [-0.003, 0.013, -5.566], [-1.59, 2.775, -5.572], [-11.177, 4.606, -4.868], [-0.008, 1.847, -4.883], [-7.975, 4.596, -4.853], [-9.582, 1.838, -4.852], [-4.762, 4.603, -4.858], [-6.365, 1.837, -4.849], [-1.585, 4.609, -4.886], [-3.171, 1.848, -4.873], [-11.16, 4.602, -2.917], [0.0, 1.841, -2.917], [-7.971, 4.602, -2.917], [-9.565, 1.841, -2.917], [-4.783, 4.602, -2.917], [-6.377, 1.841, -2.917], [-1.594, 4.602, -2.917], [-3.188, 1.841, -2.917], [-9.565, 0.0, -2.277], [-11.16, 2.761, -2.277], [-6.377, 0.0, -2.277], [-7.971, 2.761, -2.277], [-3.188, 0.0, -2.277], [-4.783, 2.761, -2.277], [0.0, 0.0, -2.277], [-1.594, 2.761, -2.277], [-9.565, 0.0, -0.32], [-11.16, 2.761, -0.32], [-6.377, 0.0, -0.32], [-7.971, 2.761, -0.32], [-3.188, 0.0, -0.32], [-4.783, 2.761, -0.32], [0.0, 0.0, -0.32], [-1.594, 2.761, -0.32], [-11.16, 4.602, 0.32], [0.0, 1.841, 0.32], [-7.971, 4.602, 0.32], [-9.565, 1.841, 0.32], [-4.783, 4.602, 0.32], [-6.377, 1.841, 0.32], [-1.594, 4.602, 0.32], [-3.188, 1.841, 0.32], [-11.16, 4.602, 2.277], [0.0, 1.841, 2.277], [-7.971, 4.602, 2.277], [-9.565, 1.841, 2.277], [-4.783, 4.602, 2.277], [-6.377, 1.841, 2.277], [-1.594, 4.602, 2.277], [-3.188, 1.841, 2.277], [-9.565, 0.0, 2.917], [-11.16, 2.761, 2.917], [-6.377, 0.0, 2.917], [-7.971, 2.761, 2.917], [-3.188, 0.0, 2.917], [-4.783, 2.761, 2.917], [0.0, 0.0, 2.917], [-1.594, 2.761, 2.917], [-9.57, 0.001, 4.868], [-11.159, 2.761, 4.858], [-6.372, -0.013, 4.863], [-7.971, 2.749, 4.86], [-3.182, -0.014, 4.86], [-4.777, 2.754, 4.865], [-0.002, 0.002, 4.866], [-1.587, 2.765, 4.873], [-11.169, 4.596, 5.512], [0.012, 1.841, 5.518], [-7.975, 4.592, 5.492], [-9.574, 1.848, 5.517], [-4.772, 4.597, 5.514], [-6.374, 1.83, 5.498], [-1.587, 4.609, 5.533], [-3.179, 1.822, 5.493], [-7.984, 4.575, 7.432], [-11.177, 4.594, 7.448], [-3.166, 1.798, 7.43], [-6.363, 1.813, 7.443], [-12.738, 1.851, 7.466], [-9.582, 1.861, 7.468], [-4.768, 4.588, 7.468], [-1.578, 4.614, 7.498], [-1.596, 2.751, 8.038], [-9.587, -0.002, 8.05], [-4.742, 2.723, 8.059], [-6.398, 5.483, 8.071], [-7.952, 2.733, 8.086], [-12.72, 0.027, 8.167], [-11.181, 2.784, 8.175], [-3.178, 5.506, 8.164], [-1.672, 2.698, 9.906], [-9.584, 0.036, 9.952], [-4.69, 2.694, 9.975], [-6.447, 5.44, 10.02], [-7.894, 2.7, 10.053], [-12.64, 0.126, 10.086], [-11.19, 2.832, 10.162], [-3.216, 5.489, 10.156], [-6.268, 1.774, 10.605], [-4.844, 4.531, 10.617], [-8.085, 4.558, 10.628], [-9.558, 1.878, 10.641], [-11.092, 4.68, 10.817], [-3.157, 1.833, 10.857], [-0.08, 2.017, 10.967], [-1.486, 4.912, 10.871], [-1.439, 1.018, 11.969], [-0.804, 3.635, 12.02], [-9.265, 3.96, 12.081], [-5.451, 1.18, 12.22], [-5.355, 3.911, 12.302], [-9.46, 1.143, 12.359], [-3.277, 2.365, 12.849], [-11.496, 5.043, 12.894], [-11.888, 2.21, 12.99], [-7.344, 5.176, 13.291], [-3.052, 5.079, 13.268], [-7.513, 2.401, 13.326], [-12.703, 3.811, 13.763], [-4.236, 3.808, 13.78], [-10.617, 1.057, 13.771], [-8.507, 3.838, 13.829], [-2.147, 1.068, 13.81], [-6.35, 1.074, 13.841], [-0.831, 5.38, 14.655], [-1.217, 2.616, 14.657], [-9.796, 2.616, 14.679], [-5.13, 5.338, 14.716], [-9.46, 5.316, 14.756], [-5.389, 2.566, 14.762], [-7.678, 3.962, 15.692], [-11.874, 3.997, 15.574], [-3.353, 3.973, 15.644], [-7.219, 1.2, 15.692], [-11.49, 1.248, 15.594], [-2.957, 1.219, 15.635], [-8.524, 0.039, 16.525], [-12.735, 0.045, 16.457], [-4.225, 0.031, 16.482], [-10.634, 2.817, 16.483], [-2.085, 2.796, 16.476], [-6.364, 2.796, 16.514], [-9.373, 1.622, 17.375], [-0.821, 1.623, 17.338], [-5.09, 1.61, 17.34], [-9.774, 4.382, 17.378], [-1.23, 4.376, 17.329], [-5.51, 4.381, 17.355], [-7.664, 0.254, 18.3], [-11.881, 0.237, 18.261], [-3.366, 0.232, 18.259], [-7.235, 3.004, 18.284], [-11.472, 3.014, 18.283], [-2.942, 2.991, 18.252], [-8.509, 1.841, 19.179], [-12.731, 1.815, 19.141], [-4.226, 1.815, 19.118], [-10.626, 4.595, 19.171], [-2.085, 4.575, 19.119], [-6.376, 4.59, 19.14], [-9.351, 3.431, 20.053], [-0.828, 3.396, 20.006], [-5.08, 3.406, 19.962], [-9.765, 0.653, 20.059], [-1.247, 0.632, 19.987], [-5.516, 0.647, 19.981]]}}], "notes_on_the_results": {"notes": ["a negative interface energy may mean that the two crystals gain by reacting, or may come from where a free chemical potential was put in its range. The barrier is that of the arrangements found, and another search could give a different one", "the search could add or remove atoms at the chemical potentials given, as if from a reservoir, and the interface energy includes what that gained; had the two crystals been their only source, with pure elements left over, the same cells would give 0.29 J/m², or less if those elements reacted in turn"]}, "run_times": ["structure search with the learned potential PET-MAD (235 atoms): 1,295 s on 16 vCPUs (AMD EPYC).", "r²SCAN relaxation in our DFT code (235 atoms): 391 s on 16 vCPUs (AMD EPYC).", "r²SCAN single point in our DFT code (235 atoms): 2,139 s on 16 vCPUs (Intel Xeon)."]}